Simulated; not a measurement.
{"formula": "Cu2GaAlTe4", "space_group": "I-4", "property": "piezoelectric response", "method": {"name": "r²SCAN+rVV10, from the Berry phases and stresses of strained cells, the Born charges and the vibrations at Γ, at 0 K, with the response to a field in r²SCAN", "program": "dft", "known_error": "In our tests of r²SCAN on three crystals like wurtzite, d₃₃ was 2 to 20% from the measured one, and a soft crystal's coefficients, or those whose electrons' and atoms' parts largely cancel, can be much further off."}, "notes": ["The coefficients are the independent ones of one domain, in Voigt's notation, with x along a and y in the plane of a and b. e is for a held strain, and d for a free crystal.", "The values leave out spin–orbit coupling.", "The remaining notes are on the crystal's structure and ground state.", "r²SCAN+rVV10 puts Cu's and Ag's filled d levels too high, so such a compound's gap is typically 0.6 to 1.1 eV too narrow, and can close.", "With spin–orbit coupling a gap in r²SCAN+rVV10 is usually too narrow, so it needn't be nearer the real one than the gap without."], "caution": "Some of these results are doubtful; see the notes after them.", "structure": {"cell": {"a": 6.009, "c": 11.951}, "sites": [["Cu", "2a", 0, 0, 0], ["Cu", "2c", 0, 0.5, 0.25], ["Ga", "2b", 0, 0, 0.5], ["Al", "2d", 0, 0.5, 0.75], ["Te", "8g", 0.2395, 0.2497, 0.1253]], "relaxed_in": "r²SCAN+rVV10", "starting_structure": "a calculated one from the Open Quantum Materials Database"}, "values": {"largest_longitudinal_e_C_per_m2": 0.07, "largest_longitudinal_d_pC_per_N": 1.0, "largest_shear_d_pC_per_N": 1.8, "size_of_hydrostatic_d_pC_per_N": 0.0, "largest_longitudinal_g_mV_m_per_N": 9.3, "largest_thickness_coupling_k2_percent": 0.0, "largest_shear_thickness_coupling_k2_percent": 0.1, "largest_clamped_film_e31f_C_per_m2": 0.07, "largest_harvesting_figure_GPa": 0.0, "e_C_per_m2": {"e14": -0.06, "e15": 0.02, "e31": 0.01, "e36": -0.05}, "d_pC_per_N": {"d14": -1.7, "d15": 0.6, "d31": 0.2, "d36": -1.3}, "elastic_constants_GPa": {"C11": 82.0, "C12": 46.1, "C13": 46.9, "C33": 81.8, "C44": 37.2, "C66": 37.1, "C16": -0.1}}, "ground_state": {"method": "r²SCAN+rVV10", "program": "dft", "energy_above_hull_meV_per_atom": 1, "magnetic_order": "none"}, "notes_on_the_results": {"notes": ["The longitudinal e is largest in size along (x, y, z) = (0.50, 0.65, 0.58), at −0.07 C/m². Of that, −0.61 comes from the electrons with the atoms held, and +0.54 from the atoms' shifts.", "A plate's most nearly longitudinal thickness vibration has a coupling k² of under 0.1%, however the plate is cut. A shear thickness vibration's k² is up to 0.1%, with the normal along (x, y, z) = (0.58, 0.81, 0.00).", "In a film that its substrate holds in the plane, the transverse coefficient e₃₁,f, which is the charge on its faces for a stretch in the plane, is up to 0.07 C/m² in size, with the film's normal along (x, y, z) = (−0.14, 0.99, 0.05). The harvesting figure e₃₁,f²/ε is under 0.1 GPa.", "In size, the largest longitudinal d is 1.0 pC/N, along (x, y, z) = (0.48, 0.66, 0.58). The largest voltage coefficient g of a plate with electrodes on its faces, which is d over the free crystal's permittivity, both along its normal, is 9.3 mV m/N, along (x, y, z) = (0.49, 0.66, 0.57). The largest shear coefficient of any cut is 1.8 pC/N in size, with the field along (x, y, z) = (0.58, 0.81, 0.00), and the shear in a plane that contains the field. The crystal isn't polar, so an equal pressure on all sides gives no polarisation.", "No total e here reaches 0.1 C/m², and two programs' values can differ by 0.02 C/m², so e and the figures that follow from it are rough."]}, "run_times": {"this_property": ["r²SCAN+rVV10 finite-difference Γ-point phonons with their ground state (8 atoms, 5×5×5 k-mesh): 3.0 min on 16 vCPUs (AMD EPYC).", "r²SCAN DFPT permittivity and Born charges with their ground state (8 atoms, 5×5×5 k-mesh, 6×6×6 k-mesh for the field's response in a reduced basis): 3.0 min on 16 vCPUs (Intel Xeon).", "r²SCAN+rVV10 single point with Berry-phase polarisation, 3 runs (8 atoms, 6×6×6 k-mesh): 2.7 to 3.6 min each on 4 vCPUs (Intel Xeon), summing to 9.9 min.", "r²SCAN+rVV10 single point with Berry-phase polarisation, 2 runs (8 atoms, 6×6×6 k-mesh): 39 to 40 s each on 16 vCPUs (AMD EPYC).", "Together these used 2.6 vCPU-hours."]}}